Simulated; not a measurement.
{"formula": "Ge2ON2", "space_group": "Cc", "property": "spin–orbit splittings at the band edges", "method": {"name": "r²SCAN with spin–orbit coupling", "program": "dft", "known_error": "In our tests on 11 semiconductors with no atom heavier than tellurium, r²SCAN's split-off energies were typically 5% under the measured ones (in Carrier and Wei, arXiv:cond-mat/0403409), while its gaps are usually too narrow, and its spin splittings have had only one test against measurement (Sakano et al., arXiv:1205.3005)."}, "notes": ["The bands, and so the gap, were made self-consistent with spin–orbit coupling, with no atom moved.", "Coordinates of k are in the reciprocal axes of the conventional cell.", "The remaining notes are on the crystal's structure and ground state.", "The gap in r²SCAN is typically 20 to 30% too narrow, by our tests."], "caution": "The crystal's structure or ground state is in some doubt; see the notes after the results.", "values": {"r²SCAN_gap_without_the_coupling_eV": 3.2, "r²SCAN_gap_with_the_coupling_eV": 3.2, "valence_top_at": "zone-boundary point k = (0.5, 0.5, 0)", "conduction_bottom_at": "Γ", "valence_spin_splitting_meV": 0, "valence_spin_splitting_coefficient_α_eV_Å": "under 0.05", "conduction_spin_splitting_meV": 0, "conduction_spin_splitting_coefficient_α_eV_Å": "under 0.05"}, "structure": {"cell": {"a": 9.84, "b": 5.405, "c": 5.899, "beta": 122.33}, "sites": [["Ge", "4a", 0, 0.0728, 0], ["Ge", "4a", 0.1722, 0.4167, 0.491], ["O", "4a", 0.1697, 0.1238, 0.6235], ["N", "4a", 0.0807, 0.3833, 0.1259], ["N", "4a", 0.3807, 0.4798, 0.1396]], "relaxed_in": "r²SCAN", "starting_structure": "a calculated one from the Alexandria database"}, "ground_state": {"method": "r²SCAN", "program": "dft", "energy_above_hull_meV_per_atom": 36, "magnetic_order": "none"}, "notes_on_the_results": {"notes": ["Without the coupling, neither edge is a threefold level that lies clear of the other bands, so no split-off energy is given.", "Spins at the valence edge: the band's two branches lie within 1 meV of each other. Near the zone-boundary point k = (0.5, 0.5, 0) they have no splitting that is linear in k, or one with a coefficient under 0.05 eV Å. The fit gives about 0.008, which is too small to be resolved here.", "Spins at the conduction edge: the band's two branches lie within 1 meV of each other. Near Γ they have no splitting that is linear in k, or one with a coefficient under 0.05 eV Å. The fit gives about 0.010, which is too small to be resolved here.", "The remaining notes are on the crystal's structure and ground state.", "Another structure of this formula, a measured one (COD 1001224) in space group Cmc2_1, lies 31 meV per atom below the crystal."]}, "run_times": {"this_property": ["r²SCAN+SOC single point with band energies (10 atoms, 72 k-points, with a search for the band edges over many further k-points): 19 s on 16 vCPUs (AMD EPYC)."]}}